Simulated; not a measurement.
{"formula": "Na2CuF6", "space_group": "P2_1/c", "property": "orbital make-up of the electronic states", "method": {"name": "r²SCAN, with Löwdin's projections of the states", "program": "our DFT code", "known_error": "In our tests on 61 crystals, our DFT code and VASP agreed within 0.05 eV on a centre and 1 point on a share nine times in ten, but another choice of orbitals often changes a share by 10 to 60% of itself, and typically moves a centre by 0.1 eV, or by 0.3 for an early metal's d and 0.7 for a metal's p."}, "notes": ["Our DFT code projects the states on free atoms' orbitals, made orthogonal by Löwdin's method, and our own script averages over energy, so counts and shares are approximate.", "A shell's centre is the mean energy of the middle 80% of its filled states, over all its element's atoms, and its marks are the means around their 10% and 90% points. Its count includes its share of the bonds, so a formally empty shell has one too.", "What a shell has below the lowest energy that is counted, as in the 2s bands of N, O and F, is left out, so its count can be short.", "Energies are from the valence-band top, and states are counted down to −12 eV. A shell may have gaps between its marks, so its centre is a mean and needn't be a level. Weight in a distant band can pull a mark far out, and the centre too.", "The shares of the highest filled and the lowest empty state are means over any states that are degenerate with them. Those within 0.3 eV can differ, since a flatter band nearby can outweigh that state.", "The rest of the states lies in shells that aren't named, such as most elements' outer s, or in no orbital, as between the atoms. Most metals' empty p shells aren't projected on, so their neighbours' counts and shares take in part of that weight.", "The remaining notes are on the crystal's structure and ground state.", "r²SCAN can choose the wrong magnetic order, or give one to a crystal that really has none."], "caution": "The crystal's structure or ground state is in some doubt; see the notes after the results.", "values": {"filled_shells": {"Cu 3d": {"electrons_per_atom": 8.6, "centre_eV": -4.28, "lower_mark_eV": -5.7, "upper_mark_eV": -1.3}, "F 2p": {"electrons_per_atom": 5.6, "centre_eV": -2.07, "lower_mark_eV": -4.5, "upper_mark_eV": -0.9}}, "shares_within_0.3_eV_of_the_valence_band_top_percent": {"F 2p": 70, "Cu 3d": 28, "the rest": 2}, "shares_within_0.3_eV_of_the_conduction_band_bottom_percent": {"F 2p": 63, "Cu 3d": 34, "the rest": 2}, "shares_of_the_highest_filled_state_percent": {"F 2p": 71, "Cu 3d": 28, "the rest": 2}, "shares_of_the_lowest_empty_state_percent": {"F 2p": 63, "Cu 3d": 35, "the rest": 2}}, "structure": {"cell": {"a": 5.473, "b": 5.721, "c": 8.551, "beta": 121.49}, "sites": [["Na", "4e", 0.307, 0.0834, 0.7643], ["Cu", "2a", 0, 0, 0], ["F", "4e", 0.0939, 0.0477, 0.2282], ["F", "4e", 0.2109, 0.7363, 0.0667], ["F", "4e", 0.3302, 0.1711, 0.0485]], "relaxed_in": "r²SCAN", "starting_structure": "a calculated one from the Alexandria database"}, "ground_state": {"method": "r²SCAN", "program": "our DFT code", "energy_above_hull_meV_per_atom": 11, "magnetic_order": "antiferromagnetic", "kind_of_order_is_decided_in_this_method": false}, "notes_on_the_results": {"notes": ["The remaining notes are on the crystal's structure and ground state.", "Learned potentials relaxed some other structures of this formula and put them higher, and DFT didn't calculate them, so one may still be lower.", "The magnetic order is undecided, since the lowest states are too close to rank with confidence.", "The gap depends on the order: in r²SCAN and on the same k-points, another state, with a net moment of 1.0 μB per formula unit, has a gap that is 0.09 eV narrower.", "Without a U, the gap in r²SCAN of a compound with moments on an open d shell can be several times too narrow."]}, "run_times": {"this_property": ["Our DFT code, r²SCAN single point with density of states (18 atoms, 120 k-points, 800-point k-mesh for the density of states, spin-polarised): 3.0 min on 16 vCPUs (Intel Xeon)."]}}